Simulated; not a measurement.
{"formula": "La2YAu", "space_group": "Imm2", "property": "optical response and colour of a metal", "method": {"name": "r²SCAN", "program": "dft", "known_error": "In our tests on 21 metals, its reflectance near 633 nm missed the measured one by 4 percentage points in the median, but by 19 to 28 in copper, TiN and AuAl₂, and in an earlier test by 38 in VN."}, "notes": ["The spectrum is that of independent particles, without local fields or spin–orbit coupling. The free electrons' damping isn't calculated, but taken as 0.1 eV. The transitions between bands are smeared by 0.1 eV, and their lifetimes, which would smooth peaks and dips, are left out.", "A reflectance is a flat surface's at normal incidence, and the colour is that of its mirror reflection in daylight. They and ε are means over polarisations. The film is free-standing and has that mean ε, and the sunlight is AM1.5G. The sphere is far smaller than the wavelength, and a value for a range is a mean over photon energy.", "r²SCAN puts the filled d bands of Au too high, so any transitions from them begin too low, in a true metal by some tenths of an eV. r²SCAN misplaces the f levels of La, so the transitions from or to them are unreliable.", "The lowest plasmon is taken as the first energy at which ε₁ rises through zero with an ε₂ under 2, or under 5 if that zero is sharp. The strongest peak of energy loss can lie far higher. Over 8 eV ε₁ often grazes zero, so the plasmon can be many eV wide, and another zero could have counted. Its energy hasn't been tested against measurement."], "values": {"unscreened_plasma_energy_of_free_electrons_eV": 2.93, "least_unscreened_plasma_energy_over_polarisations_eV": 2.63, "polarisation_of_plasmon_and_onset": "along b", "lowest_plasmon_eV": 10.88, "interband_onset_eV": null, "reflectance_percent": {"450 nm": 60, "550 nm": 62, "633 nm": 60, "650 nm": 60}, "permittivity_at_633_nm": {"ε1": -5.9, "ε2": 20}, "interband_ε2": {"0.5 eV": 108, "0.75 eV": 50, "1 eV": 35, "1.25 eV": 29, "1.5 eV": 23, "2 eV": 20, "3 eV": 8.1, "5 eV": 5.2}, "plasmonic_quality_−ε1/ε2_at_633_nm": 0.29, "colour_CIELAB": {"L*": 82, "a*": -1, "b*": 1, "C*": 2}, "sunlight_absorbed_by_an_opaque_piece_percent": 37, "daylight_through_a_10_nm_film_percent": 25, "width_of_hyperbolic_range_eV": 0.0, "absorption_of_a_small_sphere_in_water_um2_per_um3": {"400 to 700 nm": 20, "700 to 1350 nm": 5.4}, "mean_interband_ε2_from_800_to_2500_nm": 43}, "structure": {"cell": {"a": 3.82, "b": 5.564, "c": 11.737}, "sites": [["La", "2a", 0, 0, 0], ["La", "2b", 0, 0.5, 0.2032], ["Y", "2a", 0, 0, 0.409], ["Au", "2b", 0, 0.5, 0.7193]], "relaxed_in": "r²SCAN", "starting_structure": "a calculated one from the Alexandria database"}, "ground_state": {"method": "r²SCAN", "program": "dft", "energy_above_hull_meV_per_atom": 101, "magnetic_order": "none"}, "notes_on_the_results": {"notes": ["The free electrons' plasma energy is 2.93 eV (3.0 along a, 3.2 along b and 2.6 along c). The plasmon is given for light polarised along b, where the crystal conducts best. That polarisation's ε₁ first rises through zero at 0.22 eV, but with an ε₂ of 221 that is too damped to count as a plasmon. The lowest zero that is sharp, or has little loss, is the plasmon at 10.88 eV.", "For light polarised along b, the ε₂ of the transitions between bands is already over 1 at 0.3 eV, the lowest energy that is looked at, so no onset is given. A clear window, in which it stays under 1 just above the plasmon, is looked for only where the plasmon lies under 5 eV.", "At 633 nm, depending on the polarisation, it reflects 58% along a, 61% along b and 62% along c, a contrast of 4 points.", "The absorption of a small sphere of it in water has no strong, clear peak between 0.5 and 5 eV, but rises to 80 μm² per μm³ by 5 eV. The sphere's plasmon needs ε₁ near −3.5 and a small ε₂.", "From 5.94 eV to 6.18 eV, ε₁ is negative for one polarisation and positive for another, and that is the widest of several such stretches. But to count as hyperbolic it has to be larger in size than ε₂ in both, and no such range is 0.05 eV wide. Within that stretch it comes nearest at 6.00 eV, where ε is −1.2 + 4.4i along a, −1.3 + 4.5i along b and 0.08 + 4.3i along c.", "The remaining notes are on the crystal's structure and ground state.", "The crystal's relaxation began in space group Cm with 4 atoms in the primitive cell, and ended within 0.03 Å of the higher symmetry of space group Imm2."]}, "run_times": {"this_property": ["r²SCAN single point with independent-particle optics (4 atoms, 480 k-points, 240-point k-mesh for the optics, 91 bands, k·p interpolation between the k-points): 94 s on 4 vCPUs (Intel Xeon)."]}}